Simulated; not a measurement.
{"formula": "K2CrF5", "space_group": "Pnma", "property": "relaxed structure and formation energy", "method": {"name": "r²SCAN+U (U = 1 eV on Cr)", "program": "dft", "known_error": "On oxides and halides with a U in our tests, it missed measured formation enthalpies by 0.03 eV per atom and volumes by 1% on average. Its competing phases and elements may have used any of our builds. Put on one zero, their energies agreed within 0.13 meV per atom in nine of ten, but about one magnetic run in fifty ended in another state."}, "notes": ["A learned potential took the relaxation's first steps, and DFT finished it. No distortion of lower symmetry was looked for, except any that an order of spins or orbitals brings, so the crystal may be unstable against one.", "The hull is built from a list of measured and predicted phases of these elements, in the same method. Most of those were relaxed by a learned potential and then loosely by DFT, which in a few left the potential's cell as it was.", "The energies of the metals with a U, and of O₂, F₂ and Cl₂, each have a shift that is fitted to measured formation enthalpies.", "In our tests on fluorides of Cr and Co, the method favoured the metal's higher valence by about 0.2 eV per metal atom, which bears on the energy above the hull.", "A label such as K1 counts that element's sites, in the structure's order.", "The formation energy is relative to bcc K, Cr's fitted energy and F₂'s fitted energy.", "In our tests on five chlorides and bromides, the gap in r²SCAN with a U was up to 1.5 eV too narrow. We have tested no fluoride, whose gap may be several eV too narrow.", "r²SCAN+U can choose the wrong magnetic order, or give one to a crystal that really has none."], "structure": {"cell": {"a": 7.3, "b": 5.599, "c": 11.509}, "sites": [["K", "4c", 0.0128, 0.25, 0.2241], ["K", "4c", 0.3499, 0.25, 0.9167], ["Cr", "4c", 0.3339, 0.25, 0.5615], ["F", "4a", 0, 0, 0], ["F", "4c", 0.2132, 0.25, 0.4132], ["F", "4c", 0.4743, 0.25, 0.6983], ["F", "8d", 0.1808, 0.0065, 0.6159]], "relaxed_in": "r²SCAN+U (U = 1 eV on Cr)", "before_relaxation": {"source": "a guess, made by putting other elements into another crystal's structure, and relaxing or resizing it with learned potentials", "space_group": "Pnma", "cell": {"a": 7.365, "b": 5.607, "c": 11.553}, "sites": [["K", "4c", 0.0152, 0.25, 0.2251], ["K", "4c", 0.3532, 0.25, 0.9156], ["Cr", "4c", 0.3342, 0.25, 0.5595], ["F", "4a", 0, 0, 0], ["F", "4c", 0.2238, 0.25, 0.4093], ["F", "4c", 0.4712, 0.25, 0.6968], ["F", "8d", 0.1822, 0.002, 0.6108]]}}, "values": {"formation_energy_eV_per_atom": -3.136, "energy_above_hull_meV_per_atom": 0, "band_gap_eV": 4.02, "gap_is_direct": true, "least_direct_gap_eV": 4.02, "density_g_per_cm3": 3.18, "volume_Å3_per_atom": 14.7, "magnetic_order": "antiferromagnetic", "kind_of_order_is_decided_in_this_method": true, "net_moment_μB_per_formula_unit": 0.0, "dimensions_of_bonding": 3, "is_polar": false, "nearest_neighbours_Å": {"Cr–F": 1.87, "K–F": 2.62}, "neighbours": {"K1": "10 F at 2.62 to 2.94 Å", "K2": "10 F at 2.67 to 3.07 Å [1 more F at 3.30 Å]", "Cr": "6 F at 1.87 to 1.98 Å [CrF₆ octahedron]", "F1": "2 Cr at 1.98 Å (180° apart) and 4 K (2 at 2.94 and 2 at 3.07 Å)", "F2, F3 and F4": "1 Cr at 1.87 to 1.92 Å and 4 K at 2.62 to 3.04 Å"}, "shortest_distances_of_other_pairs_Å": {"K–Cr": 3.52, "K–K": 3.7, "Cr–Cr": 3.97}, "lowest_mixture_of_other_formulas": [{"formula": "K3CrF6", "space_group": "P2_1/c", "share_of_atoms": 0.625, "formation_energy_eV_per_atom": -3.123, "structure_is_by_analogy": true}, {"formula": "KCrF4", "space_group": "Pnma", "share_of_atoms": 0.375, "formation_energy_eV_per_atom": -3.113, "structure_is_from": "the Materials Project"}], "energy_above_that_mixture_meV_per_atom": -17}, "notes_on_the_results": {"notes": ["Through its 6 F, Cr shares corners with 2 Cr (Cr–F–Cr 180°). That count leaves out K.", "Another structure of this formula, one from Alexandria in space group C2/c, lies 23 meV per atom above the crystal.", "The relaxed crystal is itself among the listed phases, one built by analogy with a form of Rb₂CrF₅.", "Occupations of the d shells' natural orbitals, out of 1 for each spin, with U = 1 eV on Cr: Cr, majority 0.98 × 3, 0.25, 0.23 and minority 0.20, 0.19, 0.10, 0.09 × 2.", "The band gap is direct, at a point near k = (0.06, 0.31, 0.06). The valence bands are as high at the zone-boundary point k = (0, 0.5, 0), to within 0.01 eV. Here k is in the reciprocal axes of the conventional cell."]}, "run_times": {"relaxation_and_ground_state": ["The learned potential PET-OMat, first guess at the structure, which DFT may not use (32 atoms): 16 s on 4 vCPUs (AMD EPYC).", "r²SCAN+U single point, 6 runs (32 atoms): from 33 s (24 k-points, light settings) to 1.7 min (16 k-points, spin-polarised) on 4 vCPUs (Intel Xeon), summing to 5.2 min.", "r²SCAN+U single point, 10 runs (spin-polarised): from 14 s (32 atoms, 32 k-points, light settings) to 39 s (32 atoms, 80 k-points) on 16 vCPUs, summing to 4.0 min.", "r²SCAN+U relaxation (32 atoms, 16 k-points, spin-polarised, 6 steps): 32 s on 16 vCPUs (Intel Xeon).", "r²SCAN+U single point with band energies, 2 runs (32 atoms, 80 k-points, spin-polarised): 2.0 min (bands at 41 k-points) and 3.0 min (bands at 60 k-points) on 16 vCPUs (Intel Xeon).", "Together these used 2.9 vCPU-hours."]}}